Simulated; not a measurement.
{"formula": "Rb2KAgF6", "space_group": "I4/m", "property": "refractive index and optical absorption", "method": {"name": "r²SCAN by independent particles, moved to HSE06's gap, without excitons, local fields, phonons or spin–orbit coupling", "program": "dft", "known_error": "We have no test on magnets, and in our tests on 54 other crystals with direct gaps over 1.2 eV, it missed the refractive index measured below the gap by 3% on average."}, "notes": ["The onsets share the error of HSE06's gap. We have no test on such magnets, and in our tests on 44 magnetic insulators of 3d metals HSE06 missed the measured gap by 0.7 eV on average.", "The remaining notes are on the crystal's structure and ground state.", "r²SCAN can choose the wrong magnetic order, or give one to a crystal that really has none."], "caution": "Some of these results are doubtful; see the notes after them.", "structure": {"cell": {"a": 6.327, "c": 9.206}, "sites": [["Rb", "4d", 0, 0.5, 0.25], ["K", "2a", 0, 0, 0], ["Ag", "2b", 0, 0, 0.5], ["F", "4e", 0, 0, 0.274], ["F", "8h", 0.2171, 0.3347, 0]], "relaxed_in": "r²SCAN", "starting_structure": "a calculated one, made by putting other elements into a structure from the Materials Project or the Crystallography Open Database and relaxing it with the learned potential PET-OMat"}, "values": {"refractive_index_at_long_wavelengths": 1.57, "electronic_permittivity": 2.48, "refractive_index_at_589_nm": 1.62, "refractive_index_at_589_nm_by_polarisation": {"across c": 1.61, "along c": 1.63}, "birefringence_at_long_wavelengths": 0.008, "birefringence_at_589_nm": 0.013, "abbe_number": 15, "onset_of_direct_absorption_at_1_per_μm_eV": 3.08, "onset_above_band_gap_eV": 0.01, "onset_of_direct_absorption_at_10_per_μm_eV": 3.13, "direct_absorption_at_589_nm_per_μm": 0, "efficiency_of_an_ideal_solar_cell_0.5_μm_thick_by_direct_absorption_percent": 1.2}, "ground_state": {"method": "r²SCAN", "program": "dft", "energy_above_hull_meV_per_atom": 0, "magnetic_order": "antiferromagnetic"}, "notes_on_the_results": {"notes": ["Every transition is moved up by 1.55 eV, which makes the least direct gap 3.08 eV, as in HSE06. That is also its band gap, to within 0.02 eV.", "The transition across r²SCAN's least direct gap is weak: its Kane energy 2|p|²/m is 0.01 eV, as a mean over polarisations (0.02 across c and 0.00 along c). The first transition at that point whose mean Kane energy is 1 eV or more lies 2.53 eV higher. But absorption is strong just above that gap, so the transition across the least direct gap doesn't describe the edge.", "The polarisations' onsets lie close together: their spread, from where one reaches 1 per μm to where all do, is 0.01 eV.", "Up to 10 eV, the mean ε₂, smoothed by 0.1 eV, has peaks of 5.2 at 4.8 eV and 8.1 at 5.7 eV.", "Sunlight (AM1.5G) offers 1.5 mA/cm² above the band gap of 3.07 eV, of which a film 500 nm thick on a mirror, with no reflection at its front, absorbs 0.5. With only the radiative loss of a perfect absorber with that gap, a film's efficiency would be 1.2%. That is as uncertain as the absorption near the edge.", "The shift exceeds the gap that it corrects, so the strength of the absorption near the edge is uncertain. Where that absorption is strong, the index is uncertain too, even at long wavelengths. In a magnet one shift for all transitions is crude, and those within an ion's own shell, which colour many such crystals, are missing.", "The order of its spins splits polarisations that the given structure makes alike, so the spread of the onsets is unsure, and the birefringence may owe something to that order.", "The remaining notes are on the crystal's structure and ground state.", "Without a U, the gap in r²SCAN of a compound with moments on an open d shell can be several times too narrow."]}, "run_times": {"this_property": ["HSE06 single point with band energies (20 atoms, 24 k-points, bands at 4 k-points, spin-polarised): 29 s on 16 vCPUs (AMD EPYC).", "r²SCAN single point with independent-particle optics (20 atoms, 108 k-points, 161 bands, k·p interpolation between the k-points, spin-polarised): 55 s on 16 vCPUs (AMD EPYC).", "r²SCAN single point with independent-particle optics (20 atoms, 108 k-points, 1 k-point for the optics, 32 empty bands, spin-polarised): 47 s on 16 vCPUs (AMD EPYC).", "Together these used 35 vCPU-minutes."]}}